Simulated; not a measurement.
{"formula": "FeTeCl7", "space_group": "P1", "property": "effective masses", "method": {"name": "r²SCAN+U+rVV10 without spin–orbit coupling or phonons, as the bare bands' conductivity masses, averaged over each edge's carriers at 300 K", "program": "The DFT code and BoltzTraP2 26.3.1"}, "notes": ["A carrier's mass is the harmonic mean over directions.", "The distance to the next band is the least at one k-point, among the states within 0.1 eV of the edge.", "A density-of-states mass is that of one band with both spins which would hold as many carriers.", "Spin–orbit coupling on its heavy atoms can change the masses markedly.", "The moments are held in their order, which a real crystal may have lost at 300 K. Another order, even of nearly the same energy, can halve or double a heavy mass.", "Values are capped at 50 mₑ. A heavier mass is only rough, and the interpolation's noise can make it far too light.", "These masses can depend strongly on the U, and with the same U two codes differed by a quarter in one of our tests. Real carriers in such a crystal may hop as small polarons, which are left out.", "Coordinates of k are in the reciprocal axes of the conventional cell.", "The remaining notes are on the crystal's structure and ground state.", "In our tests on five chlorides and bromides, the gap in r²SCAN with a U was up to 1.5 eV too narrow.", "r²SCAN+U+rVV10 can choose the wrong magnetic order, or give one to a crystal that really has none."], "caution": "Some of these results are doubtful; see the notes after them.", "values": {"electron_mass_mₑ": 34, "electron_masses_by_direction_mₑ": {"at 9° from b": 22, "at 20° from [10−1]": 40, "at 15° from [101]": "over 50"}, "electron_density_of_states_mass_mₑ": 11, "effective_density_of_conduction_states_at_300_K_per_cm3": 8.9e+20, "conduction_bottom_at": "zone-boundary point k = (0, 0, 0.5)", "distance_to_the_next_conduction_band_of_its_spin_eV": 0.02, "distance_to_the_conduction_bottom_of_the_other_spin_eV": 0.04, "hole_mass_mₑ": 4.4, "hole_masses_by_direction_mₑ": {"at 7° from [110]": 2.7, "at 14° from [1−10]": 4.9, "at 9° from c": 9.1}, "hole_density_of_states_mass_mₑ": 6.1, "effective_density_of_valence_states_at_300_K_per_cm3": 3.8e+20, "valence_top_at": "zone-boundary point k = (0, 0.5, 0)", "distance_to_the_next_valence_band_of_its_spin_eV": 0.02, "distance_to_the_valence_top_of_the_other_spin_eV": 0.02}, "structure": {"cell": {"a": 6.449, "b": 8.289, "c": 9.815, "alpha": 85.28, "beta": 77.41, "gamma": 82.4}, "sites": [["Fe", "1a", 0, 0, 0], ["Fe", "1a", 0.2566, 0.4247, 0.4519], ["Te", "1a", 0.4471, 0.3824, 0.9737], ["Te", "1a", 0.6939, 0.8104, 0.4305], ["Cl", "1a", 0.0522, 0.6413, 0.5495], ["Cl", "1a", 0.1559, 0.3737, 0.258], ["Cl", "1a", 0.1544, 0.505, 0.8849], ["Cl", "1a", 0.2255, 0.2166, 0.5987], ["Cl", "1a", 0.3394, 0.0535, 0.9458], ["Cl", "1a", 0.4218, 0.9254, 0.3173], ["Cl", "1a", 0.4807, 0.7998, 0.6539], ["Cl", "1a", 0.5603, 0.6264, 0.0148], ["Cl", "1a", 0.5954, 0.4788, 0.3931], ["Cl", "1a", 0.6764, 0.3549, 0.7568], ["Cl", "1a", 0.7948, 0.2138, 0.1007], ["Cl", "1a", 0.8185, 0.054, 0.4572], ["Cl", "1a", 0.9011, 0.9268, 0.8212], ["Cl", "1a", 0.9942, 0.7914, 0.1598]], "relaxed_in": "r²SCAN+U+rVV10 (U = 2.5 eV on Fe)", "starting_structure": "a measured one from the Crystallography Open Database"}, "ground_state": {"method": "r²SCAN+U+rVV10", "program": "dft", "energy_above_hull_meV_per_atom": 18, "magnetic_order": "ferrimagnetic"}, "notes_on_the_results": {"notes": ["Electrons, whose edge lies at the zone-boundary point k = (0, 0, 0.5): 21.9 mₑ at 9° from b, 39.5 at 20° from [10−1] and 61 at 15° from [101], with a harmonic mean of 34.4. Their density-of-states mass, that of one band with both spins which would hold as many carriers as all their valleys do, is 10.8 mₑ. At the edge's own wavevector, the next band of its spin lies 0.09 eV higher. Among the states within 0.1 eV of the edge, that vertical distance falls to about 0.02 eV. The other spin's edge lies about 0.04 eV higher.", "The remaining notes are on the crystal's structure and ground state.", "Its opposed Fe moments are equal, as in an antiferromagnet, and it counts as ferrimagnetic only because no symmetry relates their sites."], "on_the_method": {"known_error": "We have no test on magnets or on crystals of molecules or on bands as narrow as its electrons' and holes', whose masses depend strongly on the functional and the U, and whose real carriers often hop as small polarons."}}, "run_times": {"this_property": ["r²SCAN+U+rVV10 single point with band energies, 5 runs (18 atoms, 96 k-points, spin-polarised): from 58 s (bands at 62 k-points) to 4.5 min (bands at 320 k-points) on 16 vCPUs, summing to 12 min.", "BoltzTraP2, band interpolation and Boltzmann transport (18 atoms, 22 bands, 586 irreducible k-points): 10 s on 4 vCPUs (AMD EPYC).", "Together these used 3.1 vCPU-hours."]}}